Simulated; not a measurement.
{"formula": "Ti2Co4Al3", "space_group": "P-3m1", "property": "electric field gradients and quadrupole couplings", "method": {"name": "r²SCAN", "program": "dft", "known_error": "In our tests on 74 crystals, none a known magnet or with a U, 83 quadrupole couplings lay typically 10% from the measured ones, but small ones can be far off, and in four salts with nearly degenerate d orbitals Fe's Mössbauer splittings were mostly 1.6 to 3 times too large."}, "notes": ["The gradients are for atoms at rest. Vzz is the tensor's principal value of largest size. A coupling is the size of eQVzz/h, for the isotope's tabulated quadrupole moment Q (Stone, IAEA, INDC(NDS)-0833, 2021). A site's number counts its element's sites in the structure's order.", "The gradients are those of the magnetic state, whose order, uneven filling of the orbitals or slight distortion can give a site a gradient or an asymmetry that the structure's symmetry forbids. Where it makes a site's atoms differ, the largest is given. An NQR line leaves out the hyperfine field of that order, which would split it.", "The remaining notes are on the crystal's structure and ground state.", "r²SCAN puts the magnetic metals Cr, Fe and Co too low in energy beside many of their compounds, so one that has been made can seem unstable, most of all where that element is among its competing phases.", "r²SCAN can give a metal moments that are too large, or that the real one lacks, and can choose the wrong order."], "caution": "Some of these results are doubtful; see the notes after them.", "values": {"sites": {"Ti": {"Vzz_1e21_V_per_m2": 1.17, "asymmetry": 0.0, "isotope": "49Ti", "quadrupole_coupling_size_MHz": 7.01, "highest_NQR_line_MHz": 1.5}, "Co1": {"Vzz_1e21_V_per_m2": 1.98, "asymmetry": 0.0, "isotope": "59Co", "quadrupole_coupling_size_MHz": 20.2, "highest_NQR_line_MHz": 4.32}, "Co2": {"Vzz_1e21_V_per_m2": 0.93, "asymmetry": 0.0, "isotope": "59Co", "quadrupole_coupling_size_MHz": 9.47, "highest_NQR_line_MHz": 2.03}, "Al1": {"Vzz_1e21_V_per_m2": 0.94, "asymmetry": 0.0, "Vzz_axis": "along c (towards a neighbouring Co)", "isotope": "27Al", "quadrupole_coupling_size_MHz": 3.32, "highest_NQR_line_MHz": 0.997}, "Al2": {"Vzz_1e21_V_per_m2": -0.53, "asymmetry": 0.0, "Vzz_axis": "along c (towards a neighbouring Co)", "isotope": "27Al", "quadrupole_coupling_size_MHz": 1.89, "highest_NQR_line_MHz": 0.568}}}, "structure": {"cell": {"a": 4.156, "c": 7.695}, "sites": [["Ti", "2d", "1/3", "2/3", 0.2111], ["Co", "2c", 0, 0, 0.3449], ["Co", "2d", "1/3", "2/3", 0.8918], ["Al", "1a", 0, 0, 0], ["Al", "2d", "1/3", "2/3", 0.5761]], "relaxed_in": "r²SCAN", "starting_structure": "a calculated one from the Alexandria database"}, "ground_state": {"method": "r²SCAN", "program": "dft", "energy_above_hull_meV_per_atom": 76, "magnetic_order": "ferromagnetic"}, "notes_on_the_results": {"notes": ["By Löwdin's projections, Al1's p orbital along the axis of Vzz holds 0.92 electrons, and the two across it 0.95 each on average; Al2's p orbital along the axis of Vzz holds 0.92 electrons, and the two across it 0.86 each on average. These counts move charge from anions to cations, so they compare only between sites with like neighbours, and to about 0.03 electron. In our tests an imbalance of under 0.2 electron followed the gradient poorly.", "At Ti, Co1 and Co2, a coarser mesh of k-points may change the gradient by up to a quarter, or by 0.04 × 10²¹ V/m² where it is small."]}, "run_times": {"this_property": ["r²SCAN single point with electric field gradients, 2 runs (9 atoms, spin-polarised): 23 s (1,944 k-points) and 71 s (4,400 k-points) on 16 vCPUs (AMD EPYC).", "r²SCAN single point (9 atoms, 1,176 k-points, spin-polarised): 21 s on 16 vCPUs (AMD EPYC).", "Together these used 31 vCPU-minutes."]}}